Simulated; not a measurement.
{"formula": "K2Mo2O5(C2O4)2·2H2O", "space_group": "P2_1/c", "property": "spin–orbit splittings at the band edges", "method": {"name": "r²SCAN with spin–orbit coupling", "program": "dft", "known_error": "In our tests on 11 semiconductors with no atom heavier than tellurium, r²SCAN's split-off energies were typically 5% under the measured ones (in Carrier and Wei, arXiv:cond-mat/0403409), while its gaps are usually too narrow, and its spin splittings have had only one test against measurement (Sakano et al., arXiv:1205.3005)."}, "notes": ["The bands, and so the gap, were made self-consistent with spin–orbit coupling, with no atom moved.", "The crystal has an inversion, which with time reversal keeps every level twofold, so no band's spins are split.", "Coordinates of k are in the reciprocal axes of the conventional cell.", "The remaining notes are on the crystal's structure and ground state.", "In our tests on oxides, the gap in r²SCAN with a U missed measured ones by 0.5 eV on average, and was about as often too wide as too narrow."], "values": {"r²SCAN_gap_without_the_coupling_eV": 2.98, "r²SCAN_gap_with_the_coupling_eV": 2.97, "valence_top_at": "near k = (0.08, 0.29, −0.12)", "conduction_bottom_at": "Γ", "valence_spin_splitting_meV": 0, "valence_spin_splitting_coefficient_α_eV_Å": 0, "conduction_spin_splitting_meV": 0, "conduction_spin_splitting_coefficient_α_eV_Å": 0}, "structure": {"cell": {"a": 7.388, "b": 14.159, "c": 6.459, "beta": 93.45}, "sites": [["K", "4e", 0.1889, 0.1365, 0.3526], ["Mo", "4e", 0.1029, 0.6083, 0.6274], ["H", "4e", 0.2606, 0.68, 0.2641], ["H", "4e", 0.2799, 0.5664, 0.2543], ["C", "4e", 0.4694, 0.6779, 0.7653], ["C", "4e", 0.4927, 0.5694, 0.754], ["O", "2a", 0, 0, 0], ["O", "4e", 0.0401, 0.198, 0.9515], ["O", "4e", 0.0621, 0.5878, 0.8794], ["O", "4e", 0.213, 0.6199, 0.3129], ["O", "4e", 0.3096, 0.7061, 0.6948], ["O", "4e", 0.3547, 0.5263, 0.6722], ["O", "4e", 0.3641, 0.0341, 0.6758], ["O", "4e", 0.4108, 0.2298, 0.6647]], "relaxed_in": "r²SCAN+U+rVV10 (U = 2.7 eV on Mo)", "starting_structure": "a measured one from the Crystallography Open Database"}, "ground_state": {"method": "r²SCAN+U+rVV10", "program": "dft", "energy_above_hull_meV_per_atom": 94, "magnetic_order": "none"}, "notes_on_the_results": {"notes": ["Without the coupling, neither edge is a threefold level that lies clear of the other bands, so no split-off energy is given."]}, "run_times": {"this_property": ["r²SCAN single point, 2 runs (54 atoms): 14 s (18 k-points) and 23 s (60 k-points) on 16 vCPUs (AMD EPYC).", "r²SCAN single point with band energies, 3 runs (54 atoms, 18 k-points): from 15 s (bands at 9 k-points) to 26 s (bands at 47 k-points) on 16 vCPUs (AMD EPYC), summing to 58 s.", "r²SCAN+SOC single point with band energies (54 atoms, 18 k-points, with a search for the band edges over many further k-points): 52 s on 16 vCPUs (AMD EPYC).", "Together these used 39 vCPU-minutes."]}}